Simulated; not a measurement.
{"title": "On amorphous HfO₂ with 6.7 F per nm², one Hf atom takes 4 Cl in exchange for the surface's halide", "sort": "ligand exchange", "process": "A model of a step in thermal atomic layer etching. Materials and reagents are varied systematically, so this pair needn't be a known or workable etch.", "surface": "amorphous HfO₂ with 6.7 F per nm². The reacting atom is one of the top Hf atoms, chosen for its bonds to F. As prepared it has 5 F and 1 O as neighbours, of which 1 F is terminal. But the starting surface here is a rebuilt form that a search found, 0.21 eV below the prepared one in r²SCAN+rVV10, in which the Hf atom has 5 F and 1 O as neighbours. An O and an F beside that atom have traded sites.", "notation": "Each energy is that of its equation's right side less the left, so it's negative where energy is released. What isn't in square brackets is a gas.", "series": [{"series": "On fluorides and fluorinated surfaces, a metal atom takes 4 Cl in exchange for the surface's halide", "what_changes": "the surface", "here": "amorphous HfO₂ with 6.7 F per nm²"}, {"series": "On amorphous HfO₂ with 6.7 F per nm², one Hf atom takes 4 of an anionic ligand in exchange for the surface's halide", "what_changes": "the ligand", "here": "Cl"}, {"series": "On amorphous HfO₂ with 6.7 F per nm², one Hf atom takes one Cl after another", "what_changes": "their number", "here": 4}, {"series": "On fluorides and fluorinated surfaces, a metal atom takes as many Cl as its valence", "what_changes": "the surface", "here": "amorphous HfO₂ with 6.7 F per nm²"}], "method": {"slab": "The slab was cut from a glass that the learned potential PET-MAD-S 1.6 quenched from the melt, and that r²SCAN+rVV10 relaxed to zero stress. Its lower part is held, and carries three split water molecules. That potential placed the water, and annealed the slab, and r²SCAN+rVV10 then chose among several forms. The top's F atoms took the places of the hydroxyls from four split water molecules. For this record DFT relaxed all but the 49 held atoms of the slab's 97 (Hf₂₈H₆O₅₅F₈), in a periodic cell of 11.05 by 10.82 Å at 92° (1.19 nm²) that is 32.5 Å high.", "dft": "Plane-wave PAW DFT in our DFT code, with a cutoff of 570 eV (around which the plane waves fade out), the Γ point alone, Gaussian smearing of 0.02 eV and a dipole correction. Each gas is one molecule in a box, at the same cutoff. Structures were converged on r²SCAN+rVV10's own forces, to 0.03 eV/Å unless a doubt says otherwise, by our optimiser, in which a learned potential only chooses the next point. Each energy is then a single point with a search for lower electronic states, magnetic ones included. The values in HSE06-D3(BJ), rev-vdW-DF2, RPBE and ωB97M-V are such single points on r²SCAN+rVV10's structures, and not those methods' own minima or saddles. RPBE has no dispersion term, so can put a state that dispersion binds, as it does a large adsorbed molecule, far too high.", "search": "Each changed surface was searched with the potential PET-MAD-S 1.6, learned from r²SCAN without spin, with D3(BJ) added, in 432 to 528 relaxations from random starts, short hot dynamics, ligands placed anew and hops of anions. Only forms in which every ligand is whole and bonded to the reacting atom, and no other metal atom has moved by over 1.6 Å, were counted. Those counts include a deeper search, from new starts and with more moves of anions, for the surface with 3 Cl on its Hf atom and 3 F fewer, the surface with 4 Cl on its Hf atom and 4 F fewer and the surface without its Hf atom and 4 F. The vacancy was also searched without the limit on moves, which gained 0.1 eV at most. More starts were then made from these states' forms and their relatives' (with other ligands, or more or fewer, on this slab or a like one), and most were first relaxed and ranked with a second learned potential. Such a start led DFT to the given form of [the starting surface] and [the surface with 3 Cl on its Hf atom and 3 F fewer]. This record's counts and times leave out that ranking, and the starts that weren't kept. Molecules' shapes and spins were searched with the learned potential OrbMol-v2. DFT relaxed the lowest one or few of each, and its own lowest is given. A lower form may exist."}, "known_errors": ["This sort missed our check against the temperatures at which chlorosilanes and TiCl₄ begin to etch fluoride powders, which tests only an order. Over 17 cases, the energy of an atom's whole removal from one flat face in r²SCAN+rVV10 put 28 of 38 like pairs (74%) in the measured order, where the mark was 75% and chance gives 50%. Those cases rest on seven slabs, and no other ligand or sort of surface was tested.", "A search with twice the effort and another seed led DFT to a form of one of the changed surfaces over 0.1 eV lower in 11 of 46 repeated cases (by up to 1.33 eV). Those repeats were made without any deeper search. On halides, slabs with 1.5 to 2.1 times the atoms changed 12 cases' energies by 0.076 eV on average (2.1% of their mean size), and by at most 0.22. VASP, on the same structures and where it found the same total moments, changed 26 cases' energies by 0.035 eV on average (1.3% of their mean size), and by at most 0.18. A finer k-mesh changed 24 cases' energies by 0.007 eV on average (0.2% of their mean size), and by at most 0.08.", "With two or more ligands on the atom, one search alone can miss a far lower form. ", "Molecules and crystals passed our check of the changes between like cases, against measured or tabulated enthalpies, which include the vibrations that these energies lack. r²SCAN+rVV10's mean errors, with their shares of the enthalpies' mean size, were 0.17 eV (5%) for 19 sublimations of halides, 0.10 eV (9%) for 13 gaseous dimers and adducts, 0.31 eV (33%) for 9 gas reactions that each exchange two to four F for Cl (half of it from InF₃ alone) and 0.33 eV (35%) for 4 reactions that form gaseous acetylacetonates. In the first two groups its values mostly lie above the enthalpies. On r²SCAN+rVV10's structures the four shares were 4, 8, 50 and 52% in HSE06-D3(BJ); 11, 10, 39 and 46% in rev-vdW-DF2; 43, 42, 41 and 53% in RPBE; 4, 5, 35 and 24% in ωB97M-V.", "Energies are electronic ones, extrapolated to no smearing, with no zero-point, thermal or entropy terms and no spin–orbit coupling. They hold for this slab and coverage, and the slab's size wasn't varied for this case.", "These are differences between minima. No barrier was calculated, nor any decomposition of the ligands, and each gas is the one written molecule, though some would condense or form larger ones."], "doubts": ["This is one patch of 1.2 nm² of one glass, whose sites differ from each other and from other patches'."], "values": [{"quantity": "energy to take up the last ligand from its acid", "definition": "[the surface with 3 Cl on its Hf atom and 3 F fewer] + HCl → [the surface with 4 Cl on its Hf atom and 4 F fewer] + HF", "eV": {"r²SCAN+rVV10": 0.52, "HSE06-D3(BJ)": 0.39, "rev-vdW-DF2": 0.54, "RPBE": 1.02, "ωB97M-V": 0.36}, "agreement": "The 4 methods with dispersion agree on the sign, and span 0.18 eV, or 35% of r²SCAN+rVV10's value. RPBE, without dispersion, has the same sign as r²SCAN+rVV10."}, {"quantity": "energy for the atom to leave with its ligands", "definition": "[the surface with 4 Cl on its Hf atom and 4 F fewer] → [the surface without its Hf atom and 4 F] + HfCl₄", "eV": {"r²SCAN+rVV10": 4.06, "HSE06-D3(BJ)": 4.11, "rev-vdW-DF2": 3.26, "RPBE": 1.02, "ωB97M-V": 4.39}, "agreement": "The 4 methods with dispersion agree on the sign, and span 1.13 eV, or 28% of r²SCAN+rVV10's value. RPBE, without dispersion, has the same sign as r²SCAN+rVV10."}, {"quantity": "energy for the atom to leave as its plain halide", "definition": "[the starting surface] → [the surface without its Hf atom and 4 F] + HfF₄", "eV": {"r²SCAN+rVV10": 4.53, "HSE06-D3(BJ)": 4.27, "rev-vdW-DF2": 3.63, "RPBE": 1.97, "ωB97M-V": 4.66}, "agreement": "The 4 methods with dispersion agree on the sign, and span 1.03 eV, or 23% of r²SCAN+rVV10's value. RPBE, without dispersion, has the same sign as r²SCAN+rVV10."}, {"quantity": "energy of the whole removal from this site", "definition": "[the starting surface] + 4 HCl → [the surface without its Hf atom and 4 F] + HfCl₄ + 4 HF", "eV": {"r²SCAN+rVV10": 5.29, "HSE06-D3(BJ)": 4.76, "rev-vdW-DF2": 4.47, "RPBE": 2.87, "ωB97M-V": 5.42}, "agreement": "The 4 methods with dispersion agree on the sign, and span 0.95 eV, or 18% of r²SCAN+rVV10's value. RPBE, without dispersion, has the same sign as r²SCAN+rVV10."}, {"quantity": "energy to take up the last ligand from another reagent", "definition": "[the surface with 3 Cl on its Hf atom and 3 F fewer] + SiCl₄ → [the surface with 4 Cl on its Hf atom and 4 F fewer] + SiFCl₃", "eV": {"r²SCAN+rVV10": -0.02, "HSE06-D3(BJ)": -0.04, "rev-vdW-DF2": 0.07, "RPBE": 0.56, "ωB97M-V": -0.16}, "agreement": "The 4 methods with dispersion disagree on the sign, and span 0.23 eV."}, {"quantity": "energy of the whole removal from this site by that reagent", "definition": "[the starting surface] + 4 SiCl₄ → [the surface without its Hf atom and 4 F] + HfCl₄ + 4 SiFCl₃", "eV": {"r²SCAN+rVV10": 3.12, "HSE06-D3(BJ)": 3.02, "rev-vdW-DF2": 2.55, "RPBE": 1.02, "ωB97M-V": 3.33}, "agreement": "The 4 methods with dispersion agree on the sign, and span 0.78 eV, or 25% of r²SCAN+rVV10's value. RPBE, without dispersion, has the same sign as r²SCAN+rVV10."}], "notes": ["In the search for the surface with 4 Cl on its Hf atom and 4 F fewer, the learned potential met a form 0.42 eV below its own lowest, in which a ligand was no longer bonded to the reacting atom, and which DFT didn't calculate. That form was passed over, so the state may be metastable.", "With 4 Cl, 1 of the surface's own O has changed site. That state's energy includes this, on which the methods can differ much.", "Around the vacancy, 1 of the surface's own O has changed site. That state's energy includes this, on which the methods can differ much."], "states": {"about": "All of these are r²SCAN+rVV10's, unless a key names another method. An atom's number is its place in the cell, and a bonded neighbour is any atom within about 1.3 times the sum of the covalent radii. A slab's gap and edges are those of the whole thin slab at its k-points, surface states and underside included, so they aren't the material's own. Where a molecule has no bound empty level, its LUMO is a state of its box. The dipole is the whole cell's, and is positive where its positive end is on top. Numbers differ from state to state. Positions are those of the reacting atom, its ligands and their bonded neighbours, or of the atoms around a vacancy, with the vacuum along +z.", "each": [{"state": "the starting surface", "formula": "Hf₂₈H₆O₅₅F₈", "other_starts_relaxed_by_dft_lie_higher_by_eV": [0.21], "bonded_neighbours_Å": {"Hf55": "F97 1.88, F72 2.07, F94 2.12, F96 2.16, F95 2.20, O81 1.94"}, "bonds_that_tie_it_to_the_surface_Å": {"Hf55": [1.94, 2.07, 2.12, 2.16, 2.2]}, "bader_charges_e": {"Hf55": 2.83}, "gap_eV": {"r²SCAN+rVV10": 4.42, "HSE06-D3(BJ)": 5.53}, "band_edges_from_the_vacuum_eV": {"r²SCAN+rVV10": {"highest_filled": -7.47, "lowest_empty": -3.05}, "HSE06-D3(BJ)": {"highest_filled": -8.19, "lowest_empty": -2.66}}, "dipole_e_Å": -0.63, "positions_Å": "Hf55 4.42 5.08 17.03; F72 5.22 3.18 17.17; O81 6.02 6.02 16.47; F94 3.00 6.65 17.15; F95 2.74 3.65 16.98; F96 3.51 5.46 15.11; F97 4.49 5.29 18.90"}, {"state": "the surface with 3 Cl on its Hf atom and 3 F fewer", "formula": "Hf₂₈H₆O₅₅Cl₃F₅", "other_starts_relaxed_by_dft_lie_higher_by_eV": [0.27, 0.29, 0.33], "bonded_neighbours_Å": {"Hf55": "O81 1.90, F72 2.02, F94 2.12, Cl97 2.33, Cl95 2.57, Cl96 2.86"}, "bonds_that_tie_it_to_the_surface_Å": {"Hf55": [1.9, 2.02, 2.12]}, "ligands'_bonds_to_metal_atoms_Å": ["Cl: Cl95–Hf55 2.57, Cl95–Hf84 2.56", "Cl: Cl96–Hf55 2.86, Cl96–Hf74 2.95, Cl96–Hf79 2.58", "Cl: Cl97–Hf55 2.33"], "rise_from_its_starting_place_Å": 0.21, "bader_charges_e": {"Hf55": 2.65, "Cl95": -0.68, "Cl96": -0.7, "Cl97": -0.62, "sum over the ligands": -2.0}, "gap_eV": {"r²SCAN+rVV10": 4.47, "HSE06-D3(BJ)": 5.58}, "dipole_e_Å": -0.68}, {"state": "the surface with 4 Cl on its Hf atom and 4 F fewer", "formula": "Hf₂₈H₆O₅₅Cl₄F₄", "other_starts_relaxed_by_dft_lie_higher_by_eV": [0.26, 0.28], "bonded_neighbours_Å": {"Hf55": "O80 1.98, F93 2.07, F71 2.12, Cl96 2.38, Cl97 2.64, Cl95 2.73, Cl94 2.76"}, "bonds_that_tie_it_to_the_surface_Å": {"Hf55": [1.98, 2.07, 2.12]}, "ligands'_bonds_to_metal_atoms_Å": ["Cl: Cl94–Hf55 2.76, Cl94–Hf70 2.53", "Cl: Cl95–Hf55 2.73, Cl95–Hf78 2.55", "Cl: Cl96–Hf55 2.38", "Cl: Cl97–Hf55 2.64, Cl97–Hf83 2.50"], "rise_from_its_starting_place_Å": 0.05, "bader_charges_e": {"Hf55": 2.65, "Cl94": -0.68, "Cl95": -0.69, "Cl96": -0.65, "Cl97": -0.66, "sum over the ligands": -2.67}, "gap_eV": {"r²SCAN+rVV10": 4.39, "HSE06-D3(BJ)": 5.5}, "band_edges_from_the_vacuum_eV": {"r²SCAN+rVV10": {"highest_filled": -7.64, "lowest_empty": -3.25}, "HSE06-D3(BJ)": {"highest_filled": -8.34, "lowest_empty": -2.84}}, "dipole_e_Å": -0.75, "positions_Å": "Hf55 4.47 5.12 17.09; Hf70 7.43 6.59 15.27; F71 5.23 3.14 17.13; Hf78 1.85 3.28 15.11; O80 3.42 5.39 15.42; Hf83 1.92 6.83 15.42; F93 6.40 5.10 16.35; Cl94 5.53 7.62 16.59; Cl95 2.53 3.25 17.57; Cl96 5.07 5.31 19.37; Cl97 2.58 6.80 17.84"}, {"state": "HCl", "formula": "HCl", "bonded_neighbours_Å": {"H1": "Cl2 1.28"}, "bader_charges_e": {"H1": 0.29, "Cl2": -0.29}}, {"state": "HF", "formula": "HF", "bonded_neighbours_Å": {"H1": "F2 0.92"}, "bader_charges_e": {"H1": 0.72, "F2": -0.72}}, {"state": "the surface without its Hf atom and 4 F", "formula": "Hf₂₇H₆O₅₅F₄", "other_starts_relaxed_by_dft_lie_higher_by_eV": [0.21, 0.35, 0.42], "bonded_neighbours_Å": {"F92": "Hf82 1.91", "Hf82": "F92 1.91, O81 1.96, O67 1.99, O76 2.11, O54 2.18", "Hf77": "O23 2.00, O51 2.01, O73 2.07, O76 2.15, O53 2.24, O64 2.26", "Hf72": "O23 1.98, O57 1.99, O51 2.07, O65 2.08, F80 2.23, F75 2.34", "Hf70": "F69 1.89, O55 2.01, O78 2.05, O60 2.07, O66 2.11", "Hf24": "O44 2.00, O64 2.01, O25 2.02, O51 2.08, O10 2.11, O79 2.23", "O79": "Hf48 1.99, Hf38 2.20, Hf24 2.23", "Hf38": "O34 1.99, O29 2.05, O10 2.09, O55 2.13, O79 2.20, O83 2.29, O44 2.34"}, "gap_eV": {"r²SCAN+rVV10": 4.35, "HSE06-D3(BJ)": 5.45}, "dipole_e_Å": -0.44, "positions_Å": "Hf24 4.00 3.95 12.77; Hf38 6.21 5.76 11.69; Hf70 7.59 6.55 15.21; Hf72 4.60 1.57 15.97; Hf77 2.01 3.12 15.26; O79 4.14 6.14 12.36; Hf82 1.89 7.03 15.51; F92 3.17 6.84 16.91"}, {"state": "HfCl₄", "formula": "HfCl₄", "bonded_neighbours_Å": {"Hf1": "Cl5 2.30, Cl4 2.30, Cl2 2.30, Cl3 2.30"}, "bader_charges_e": {"Hf1": 2.39, "Cl2": -0.6, "Cl3": -0.6, "Cl4": -0.6, "Cl5": -0.6}, "homo_lumo_gap_eV": {"r²SCAN+rVV10": 5.88, "HSE06-D3(BJ)": 6.82}, "positions_Å": "Hf1 7.74 7.34 7.63; Cl2 6.15 6.39 6.27; Cl3 7.35 9.60 7.80; Cl4 7.63 6.39 9.72; Cl5 9.83 6.98 6.74"}, {"state": "HfF₄", "formula": "HfF₄", "bonded_neighbours_Å": {"Hf1": "F5 1.89, F2 1.89, F4 1.89, F3 1.89"}, "bader_charges_e": {"Hf1": 2.78, "F5": -0.69}}, {"state": "SiCl₄", "formula": "SiCl₄", "bonded_neighbours_Å": {"Si1": "Cl3 2.02, Cl2 2.02, Cl5 2.02, Cl4 2.02"}, "bader_charges_e": {"Si1": 3.03, "Cl5": -0.76}}, {"state": "SiFCl₃", "formula": "SiCl₃F", "bonded_neighbours_Å": {"Si1": "F2 1.57, Cl3 2.01, Cl4 2.01, Cl5 2.01"}, "bader_charges_e": {"Si1": 3.14, "F2": -0.86, "Cl5": -0.76}}]}, "run_times": ["r²SCAN+rVV10 relaxation in our DFT code, with the learned potential PET-MAD choosing the steps, 21 runs (92 to 97 atoms): 44 to 187 s each on 16 vCPUs (AMD EPYC, AMD EPYC 9755, Intel Xeon).", "r²SCAN+rVV10 single point in our DFT code, with a search for lower electronic states, 21 runs (92 to 97 atoms): 86 to 296 s each on 16 vCPUs (AMD EPYC, AMD EPYC 9755, Intel Xeon).", "search for low forms with the learned potential PET-MAD and D3(BJ), 10 runs (92 to 97 atoms): 934 to 3,118 s each on 16 vCPUs (AMD EPYC, Intel Xeon).", "search for low forms with the learned potential PET-MAD and D3(BJ), 2 runs (92 to 97 atoms): 1,340 to 1,864 s each on 32 vCPUs (AMD EPYC, Intel Xeon).", "rev-vdW-DF2 single point in our DFT code, with a search for lower electronic states, 5 runs (92 to 97 atoms): 72 to 159 s each on 16 vCPUs (AMD EPYC, AMD EPYC 9755, Intel Xeon 6975P-C).", "RPBE single point in our DFT code, with a search for lower electronic states, 5 runs (92 to 97 atoms): 41 to 111 s each on 16 vCPUs (AMD EPYC, AMD EPYC 9755, Intel Xeon, Intel Xeon 6975P-C).", "HSE06-D3(BJ) single point in our DFT code, with a search for lower electronic states, 2 runs (97 atoms): 20 to 21 s each on one H100.", "ωB97M-V single point in our DFT code, with a search for lower electronic states, 3 runs (97 atoms): 52 to 62 s each on one H100.", "HSE06-D3(BJ) single point in our DFT code, with a search for lower electronic states, 2 runs (92 to 97 atoms): 20 to 22 s each on one H200.", "search for a molecule's low forms with the learned potential OrbMol-v2, 6 runs (2 to 5 atoms): 9 to 18 s each on 8 vCPUs (AMD EPYC, Intel Xeon).", "r²SCAN+rVV10 relaxation of a molecule in our DFT code, with the learned potential OrbMol-v2 choosing the steps, 6 runs (2 to 5 atoms): 12 to 21 s each on 16 vCPUs (AMD EPYC).", "r²SCAN+rVV10 single point of a molecule in our DFT code, with a search for lower electronic states, 6 runs (2 to 5 atoms): 31 to 57 s each on 8 vCPUs (AMD EPYC).", "rev-vdW-DF2 single point of a molecule in our DFT code, with a search for lower electronic states, 6 runs (2 to 5 atoms): 18 to 26 s each on 8 vCPUs (AMD EPYC).", "RPBE single point of a molecule in our DFT code, with a search for lower electronic states, 6 runs (2 to 5 atoms): 9 to 12 s each on 8 vCPUs (AMD EPYC).", "HSE06-D3(BJ) single point of a molecule in our DFT code, with a search for lower electronic states, 4 runs (2 to 5 atoms): 17 to 28 s each on 8 vCPUs (AMD EPYC).", "ωB97M-V single point of a molecule in our DFT code, with a search for lower electronic states, 4 runs (2 to 5 atoms): 60 to 99 s each on 8 vCPUs (AMD EPYC).", "ωB97M-V single point in our DFT code, with a search for lower electronic states (92 atoms): 46 s on one H200.", "HSE06-D3(BJ) single point of a molecule in our DFT code, with a search for lower electronic states (5 atoms): 12 s on one H100.", "ωB97M-V single point of a molecule in our DFT code, with a search for lower electronic states (5 atoms): 16 s on one H200.", "HSE06-D3(BJ) single point of a molecule in our DFT code, with a search for lower electronic states (5 atoms): 11 s on one H200.", "ωB97M-V single point of a molecule in our DFT code, with a search for lower electronic states (5 atoms): 17 s on one H100.", "HSE06-D3(BJ) single point in our DFT code, with a search for lower electronic states (92 atoms): 822 s on 16 vCPUs (AMD EPYC 9755).", "ωB97M-V single point in our DFT code, with a search for lower electronic states (92 atoms): 2,588 s on 16 vCPUs (AMD EPYC)."]}